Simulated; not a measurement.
{"material": "Fm-3m Fe₃Al(100) on P2₁3 CoSi(100)", "family": "joints between two conductors", "design": {"substrate": "CoSi", "film": "Fe3Al", "fit": 1}, "method": "Our DFT code. r²SCAN+rVV10 with PAW at 480 eV and a dipole correction, on two stoichiometric slabs that meet at one interface, in vacuum. Each slab is about 12 Å thick. The learned potential PET-MAD, with D3, thins the strained film, relaxes each slab's far face, and searches the placings of a few stored endings. It moves a magnetic metal, and some other magnets, only as a whole, and those thin as a usual metal does. For up to three pairs of endings, DFT then relaxes up to 6 Å on each side of the interface, with the rest of the film rigid, and the same atoms of each slab alone. The values are those of the pair with the highest work of separation less the cost of its two cuts, which is the potential's less what the bare slabs gain in DFT. The crystals were relaxed once beforehand in VASP's r²SCAN+rVV10, and PET-MAD ranked their faces.", "check_against_measurements": {"summary": "The works were compared with published values for 30 pairs. The 6 pairs of solid elements, whose values rest on estimated surface energies, were 0.27 J/m² off (root mean square), but the 24 of a metal on a carbide, nitride or boride, mostly measured as liquid drops and then raised by 28% (the median by which the solid metals' calculated surface energies exceed their liquids' measured surface tensions), were 1.3 J/m² too high on average, and their differences hardly beat predicting none (1.15 against 1.26 J/m²). The work functions of 41 faces, nearly all of elements, were 0.31 eV off, and 0.11 eV too low on average. Works between other compounds, and the distance, are unchecked. About a fifth of the library was added after this comparison: most of its magnets, ordered alloys and semimetals, every crystal of over 24 atoms, and those with Pr, Nd or a noble gas.", "properties": {"work of separation": {"bar": "missed, with an error in a change of 1.18 J/m², against a bar of 0.45 and 1.44 for predicting no change", "least_change_taken_as_resolved": "1.45 J/m²"}, "contact potential": {"bar": "missed, with an error in a change of 0.41 eV, against a bar of 0.30 and 0.82 for predicting no change", "least_change_taken_as_resolved": "0.45 eV"}}}, "no_result": "The electrons did not reach self-consistency.", "run_times": ["structure search with the learned potential PET-MAD and D3 (176 atoms): 206 s on 16 vCPUs (AMD EPYC).", "r²SCAN+rVV10 relaxation of a slab in our DFT code, 5 runs (80 to 176 atoms): 113 to 4,221 s each on 16 vCPUs (AMD EPYC, Intel Xeon).", "r²SCAN+rVV10 relaxation of a slab in our DFT code, with no result, 2 runs: 17,489 to 21,756 s each on 16 vCPUs (Intel Xeon).", "r²SCAN+rVV10 single point of a slab in our DFT code, 3 runs (80 to 96 atoms): 76 to 568 s each on 16 vCPUs (Intel Xeon)."]}